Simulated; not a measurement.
{"formula": "Co4Al3Si", "space_group": "P4/mmm", "property": "Bader charges", "method": {"name": "r²SCAN, with Bader's analysis of the density", "program": "our DFT code", "known_error": "In our tests on over 100 crystals, our DFT code's and VASP's mean charges of an element differed by 0.01 e in the median, and by about 0.3 e at most, in perchlorates, where our DFT code's match a calculation with all the electrons."}, "notes": ["Sites are numbered by element in the order of the structure's list, and are given only where an element's atoms differ by 0.05 e or more.", "A Bader charge is not an oxidation state: in a salt it's usually smaller, and in an alloy it also counts how the atoms share the space.", "Our own script averages the atoms' charges, and gives any maximum of the density on a bond between two like atoms of a non-metal or metalloid to those atoms.", "Electrons between the atoms, as in an electride, count as an atom's unless the density has a maximum there.", "The remaining notes are on the crystal's structure and ground state.", "r²SCAN puts the magnetic metals Cr, Fe and Co too low in energy beside many of their compounds, so one that has been made can seem unstable, most of all where that element is among its competing phases.", "r²SCAN can give a metal moments that are too large, or that the real one lacks, and can choose the wrong order."], "structure": {"cell": {"a": 2.798, "c": 11.334}, "sites": [["Co", "2g", 0, 0, 0.1271], ["Co", "2g", 0, 0, 0.3852], ["Al", "1c", 0.5, 0.5, 0], ["Al", "2h", 0.5, 0.5, 0.2524], ["Si", "1d", 0.5, 0.5, 0.5]], "relaxed_in": "r²SCAN", "starting_structure": "a calculated one from the Alexandria database"}, "values": {"mean_charges_e": {"Co": -1.64, "Al": 2.05, "Si": 0.4}, "charges_of_unlike_sites_e": {"Co1": -2.13, "Co2": -1.15}, "mean_basin_volumes_Å3": {"Co": 15.9, "Al": 4.9, "Si": 10.5}}, "ground_state": {"method": "r²SCAN", "program": "our DFT code", "energy_above_hull_meV_per_atom": 13, "magnetic_order": "ferromagnetic"}, "run_times": {"this_property": ["Our DFT code, r²SCAN single point with Bader charges (8 atoms, 1,176 k-points, spin-polarised): 74 s on 4 vCPUs (AMD EPYC)."]}}